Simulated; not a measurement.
{"formula": "MgRu2Ga2", "space_group": "P4/mbm", "property": "relaxed structure and formation energy", "method": {"name": "r²SCAN", "program": "dft", "known_error": "On alloys and other crystals with few anions or none in our tests, it missed measured formation enthalpies by 0.05 eV per atom and volumes by 1.5% on average. Its competing phases and elements may have used any of our builds. Put on one zero, their energies agreed within 0.13 meV per atom in nine of ten, but about one magnetic run in fifty ended in another state."}, "notes": ["A learned potential took the relaxation's first steps, and DFT finished it. No distortion of lower symmetry was looked for, except any that an order of spins or orbitals brings, so the crystal may be unstable against one.", "The hull is built from a list of measured and predicted phases of these elements, in the same method. Most of those were relaxed by a learned potential and then loosely by DFT, which in a few left the potential's cell as it was.", "In our tests the cohesive energies of 22 transition metals missed by 0.4 eV per atom on average, and a compound carries its elements' errors in proportion.", "The states at the Fermi level are averaged over about 0.1 eV.", "The formation energy is relative to hcp Mg, hcp Ru and α-Ga."], "structure": {"cell": {"a": 6.88, "c": 3.17}, "sites": [["Mg", "2a", 0, 0, 0], ["Ru", "4g", 0.1479, 0.6479, 0], ["Ga", "4h", 0.3521, 0.8521, 0.5]], "relaxed_in": "r²SCAN", "before_relaxation": {"source": "a calculated one from the Alexandria database", "space_group": "P4/mbm", "cell": {"a": 6.958, "c": 3.191}, "sites": [["Mg", "2a", 0, 0, 0], ["Ru", "4g", 0.1472, 0.6472, 0], ["Ga", "4h", 0.3511, 0.8511, 0.5]]}}, "values": {"formation_energy_eV_per_atom": -0.267, "energy_above_hull_meV_per_atom": 57, "cohesive_energy_eV_per_atom": 4.26, "band_gap_eV": 0.0, "states_at_fermi_level_per_eV_per_atom": 0.17, "unenhanced_sommerfeld_coefficient_mJ_per_K2_per_mol_of_atoms": 0.41, "density_g_per_cm3": 8.1, "volume_Å3_per_atom": 15.01, "magnetic_order": "none", "dimensions_of_bonding": 3, "is_polar": false, "nearest_neighbours_Å": {"Ru–Ga": 2.54, "Mg–Ru": 2.63}, "neighbours": {"Mg": "4 Ru at 2.63 Å, 8 Ga at 3.07 Å and 2 Mg at 3.17 Å", "Ru": "6 Ga (2 at 2.54 and 4 at 2.58 Å), 2 Mg at 2.63 Å and 3 Ru (1 at 2.88 and 2 at 3.17 Å)", "Ga": "6 Ru (2 at 2.54 and 4 at 2.58 Å), 1 Ga at 2.88 Å and 4 Mg at 3.07 Å"}, "lowest_mixture_of_other_formulas": [{"formula": "RuGa2", "space_group": "Fddd", "share_of_atoms": 0.6, "formation_energy_eV_per_atom": -0.439, "structure_is_from": "the Materials Project"}, {"formula": "Mg3Ru2", "space_group": "P4_132", "share_of_atoms": 0.333, "formation_energy_eV_per_atom": -0.138, "structure_is_from": "the Materials Project"}, {"formula": "Ru", "share_of_atoms": 0.067}], "energy_above_that_mixture_meV_per_atom": 43}, "notes_on_the_results": {"notes": ["The crystal lies 57 meV per atom above another structure of this formula, one from OQMD in space group P4/mbm too but with its atoms arranged differently. That structure has a formation energy of −0.324 eV per atom and 14.7 Å³ per atom, and is listed with 10 atoms in its primitive cell. On its own mesh of k-points, that structure's gap is zero in r²SCAN.", "No lower state came from starting with parallel spins.", "It has no gap, as the valence and conduction bands overlap, by at least 0.41 eV."]}, "run_times": {"relaxation_and_ground_state": ["The learned potential PET-MAD, first guess at the structure, which DFT may not use (10 atoms): 11 s on 4 vCPUs (Intel Xeon).", "r²SCAN single point, 5 runs (10 atoms): from 9 s (275 k-points, light settings) to 20 s (275 k-points, spin-polarised, light settings) on 4 vCPUs (Intel Xeon), summing to 78 s.", "r²SCAN relaxation (10 atoms, 252 k-points, 4 steps): 23 s on 4 vCPUs (Intel Xeon).", "r²SCAN single point with band energies, 2 runs (10 atoms, 300 k-points): 12 s (bands at 168 k-points) and 12 s (bands at 482 k-points) on 16 vCPUs (Intel Xeon).", "r²SCAN single point with band energies, 2 runs (10 atoms, 300 k-points): 10 s (bands at 7 k-points) and 18 s (bands at 24 k-points) on 4 vCPUs (Intel Xeon).", "Together these used 16 vCPU-minutes."]}}